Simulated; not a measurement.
{"formula": "RbCeScCl6", "space_group": "C2/c", "property": "refractive index and optical absorption", "method": {"name": "r²SCAN+U by independent particles, moved to HSE06's gap, without excitons, local fields, phonons or spin–orbit coupling", "program": "dft", "known_error": "We have no test on magnets, and in our tests on 54 other crystals with direct gaps over 1.2 eV, it missed the refractive index measured below the gap by 3% on average."}, "notes": ["Spin–orbit coupling, which is left out, splits a partly filled f shell, and may change the gap and this spectrum markedly.", "The onsets share the error of HSE06's gap. We have no test on such magnets, and in our tests on 44 magnetic insulators of 3d metals HSE06 missed the measured gap by 0.7 eV on average.", "The remaining notes are on the crystal's structure and ground state.", "r²SCAN+U can choose the wrong magnetic order, or give one to a crystal that really has none."], "caution": "Some of these results are doubtful; see the notes after them.", "values": {"refractive_index_at_long_wavelengths": 1.81, "electronic_permittivity": 3.28, "refractive_index_at_589_nm": 1.59, "refractive_index_at_589_nm_by_polarisation": {"along b": 1.43, "at 21° from c": 1.65, "at 22° from a": 1.68}, "birefringence_at_long_wavelengths": 0.465, "birefringence_at_589_nm": 0.244, "abbe_number": null, "onset_of_direct_absorption_at_1_per_μm_eV": 1.46, "onset_above_band_gap_eV": 0.06, "onset_of_direct_absorption_at_10_per_μm_eV": 1.47, "direct_absorption_at_589_nm_per_μm": 0.71, "efficiency_of_an_ideal_solar_cell_0.5_μm_thick_by_direct_absorption_percent": 22.3}, "structure": {"cell": {"a": 7.009, "b": 11.898, "c": 14.617, "beta": 91.11}, "sites": [["Rb", "4a", 0, 0, 0], ["Ce", "4e", 0, 0.3456, 0.25], ["Sc", "4e", 0, 0.6589, 0.25], ["Cl", "8f", 0.1304, 0.4836, 0.6368], ["Cl", "8f", 0.1587, 0.186, 0.6493], ["Cl", "8f", 0.1959, 0.1742, 0.1513]], "relaxed_in": "r²SCAN+U (U = 1 eV on Ce)", "starting_structure": "a calculated one from the Alexandria database"}, "ground_state": {"method": "r²SCAN+U", "program": "dft", "energy_above_hull_meV_per_atom": 42, "magnetic_order": "ferromagnetic", "kind_of_order_is_decided_in_this_method": false}, "notes_on_the_results": {"notes": ["Every transition is moved up by 1.02 eV, which makes the least direct gap 1.46 eV, as in HSE06. The band gap in HSE06 is 1.40 eV, and without phonons nothing is absorbed between the two.", "The transition across r²SCAN+U's least direct gap, at Γ, is weak: its Kane energy 2|p|²/m is 0.06 eV, as a mean over polarisations. That is summed over the 2 transitions within about 0.03 eV of the lowest. No transition at that point up to 3.0 eV higher has a mean Kane energy of 1 eV. But absorption is strong just above that gap, so the transition across the least direct gap doesn't describe the edge.", "Some polarisation reaches 1 per μm at 1.46 eV, but from 2.21 to 2.50 eV none does, and only at 2.74 eV do they all. The first polarisation lies along b and the last at 20° from c, 90° apart. In between, the strongest absorption falls back to 0.00 per μm, at 2.37 eV.", "Up to 8 eV, the mean ε₂, smoothed by 0.1 eV, has peaks of 3.6 at 1.5 eV, 1.5 at 2.9 eV, 0.15 at 4.1 eV and 2.4 at 7.1 eV.", "Light of 589 nm lies above the direct gap, so the index there is the real part of a complex one, which we haven't tested and which can change fast with the wavelength. The mean index rises by 0.2990 from 656 to 486 nm, for an Abbe number of 2.0, which doesn't count, since the crystal absorbs at or near those wavelengths.", "Sunlight (AM1.5G) offers 33.0 mA/cm² above the band gap of 1.40 eV, of which a film 500 nm thick on a mirror, with no reflection at its front, absorbs 22.3 by direct transitions. With only the radiative loss of a perfect absorber with that gap, a film's efficiency would be 22.3%. That is as uncertain as the absorption near the edge.", "The shift exceeds the gap that it corrects, so the strength of the absorption near the edge is uncertain. Where that absorption is strong, the index is uncertain too, even at long wavelengths. In a magnet one shift for all transitions is crude, and those within an ion's own shell, which colour many such crystals, are missing. r²SCAN+U misplaces the f levels of Ce, so the transitions from or to them are unreliable.", "A weaker band lies below the main absorption, and the onset at 1 per μm may be either's.", "The remaining notes are on the crystal's structure and ground state.", "The crystal's relaxation began in space group P-31c with 18 atoms in the primitive cell, and didn't keep that symmetry.", "The magnetic order is undecided, since the lowest states are too close to rank with confidence.", "The gap depends on the order: in r²SCAN+U and on the same k-points, another state, with opposed spins and no net moment, has a gap that is 0.10 eV wider.", "The crystal has moments on Sc, which has no U, and in our tests on such compounds the gap in r²SCAN+U was typically a third of HSE06's."]}, "run_times": {"this_property": ["HSE06 single point with band energies (18 atoms, 12 k-points, bands at 4 k-points, spin-polarised): 16 min on 16 vCPUs (Intel Xeon).", "r²SCAN+U single point with independent-particle optics, 2 runs (18 atoms, 80 k-points, spin-polarised): 80 s (1 k-point for the optics, 59 empty bands) and 41 min (139 empty bands, k·p interpolation between the k-points) on 16 vCPUs.", "Together these used 16 vCPU-hours."]}}